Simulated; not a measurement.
{"formula": "SiAs2", "space_group": "Pa-3", "property": "vacancy", "of": {"defect": "Si vacancy", "ends_as": "As on Si's site beside a vacancy of As", "charge": 0}, "method": {"name": "r²SCAN supercell, relaxed in a fixed cell", "program": "dft", "known_error": "In 25 pure metals the vacancy's energy was 0.3 eV from the measured one on average and up to 1.1 eV off; no alloy or metallic compound was checked, and of magnetic compounds only two oxides, whose O vacancies were 0.3 and 0.9 eV too high."}, "notes": ["It is in a supercell of 48 atoms that repeats every 10.5 Å.", "Its cell was run without spin, so no moment was looked for.", "In the compound the chemical potential of Si is at most its element's, and wherever it is lower, the vacancy costs less by as much.", "The remaining notes are on the crystal's structure and ground state.", "A real form can lie above another if it is made at high pressure or temperature. DFT can also misrank two forms, as r²SCAN puts rutile above anatase, and hcp Co above bcc."], "caution": "The crystal's structure or ground state is in some doubt; see the notes after the results.", "structure": {"cell": {"a": 6.055}, "sites": [["Si", "4a", 0, 0, 0], ["As", "8c", 0.3853, 0.3853, 0.3853]], "relaxed_in": "r²SCAN", "starting_structure": "a calculated one from the Materials Project"}, "values": {"formation_energy_with_its_atom_put_in_its_element_eV": 1.65, "the_same_with_no_atom_moved_eV": 1.8, "element_as": "Si (space group Fd-3m)", "change_of_net_moment_muB": null}, "ground_state": {"method": "r²SCAN", "program": "dft", "energy_above_hull_meV_per_atom": 146, "magnetic_order": "none"}, "notes_on_the_results": {"notes": ["Relaxing moves the nearest atoms: 6 As by between 2.47 Å inwards and 0.13 Å outwards. One As atom moves into the empty site and leaves its own, so the defect is an antisite beside a vacancy of As. The distances that shorten by 0.4 Å or more, to under 3.6 Å, are 1 As–As from 5.06 to 2.52 Å, 2 As–As from 3.71 to 2.63 Å and 2 As–As from 3.44 to 2.64 Å.", "One As lies 5.9 Å away, about as far as the supercell reaches, yet its bond to one Si, which is 4.3 Å from the defect, goes from 2.53 to 2.38 Å. So the distortion may be that of the defect and its copies together, and a lone one's may differ. A learned potential (PET-OMat) gave DFT its first guess. It also pushed the atoms around this vacancy to look for other minima, and the lowest that it reached in that way led DFT to the form that counts. Such a search can miss a still lower one. Also relaxed: the same site from its first guess, 0.03 eV higher (its largest move is As's 0.10 Å).", "The remaining notes are on the crystal's structure and ground state.", "The crystal lies 146 meV per atom above another structure of this formula, one from the Materials Project in space group Pbam, whose strongest bonds, judged by their lengths, form layers."]}, "run_times": {"this_property": ["The learned potential PET-OMat, relaxations of a supercell with a vacancy (47 atoms, 1 defect position): 58 s on 16 vCPUs (AMD EPYC).", "r²SCAN relaxation in a fixed cell (47 atoms, 3×3×3 k-mesh, 4 steps): 65 s on 4 vCPUs (Intel Xeon Platinum 8488C).", "r²SCAN relaxation in a fixed cell, 2 runs (3×3×3 k-mesh): 83 s (48 atoms, 5 steps) and 96 s (47 atoms, 7 steps) on 16 vCPUs (Intel Xeon).", "r²SCAN single point, 2 runs (12 atoms): 3 s (108 k-points) and 13 s (864 k-points) on 4 vCPUs (AMD EPYC 9R45).", "r²SCAN single point, 3 runs (47 atoms): from 22 s (3×3×3 k-mesh) to 5.3 min (6×6×6 k-mesh) on 16 vCPUs, summing to 6.3 min.", "Together these used 2.8 vCPU-hours.", "Its runs, timed or not, include those on the perfect crystal, but not any shared ones behind its element's energy."]}}